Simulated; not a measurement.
{"formula": "FeCr2SeS3", "space_group": "Imm2", "property": "relaxed structure and formation energy", "method": {"name": "r²SCAN", "program": "dft", "known_error": "On compounds other than oxides and halides in our tests, it missed measured formation enthalpies by 0.06 eV per atom and volumes by 1.6% on average. Its competing phases and elements may have used any of our builds. Put on one zero, their energies agreed within 0.13 meV per atom in nine of ten, but about one magnetic run in fifty ended in another state."}, "notes": ["A learned potential took the relaxation's first steps, and DFT finished it. No distortion of lower symmetry was looked for, except any that an order of spins or orbitals brings, so the crystal may be unstable against one.", "The hull is built from a list of measured and predicted phases of these elements, in the same method. Most of those were relaxed by a learned potential and then loosely by DFT, which in a few left the potential's cell as it was.", "In our tests the cohesive energies of 22 transition metals missed by 0.4 eV per atom on average, and a compound carries its elements' errors in proportion.", "A label such as Fe1 counts that element's sites, in the structure's order.", "The relaxed crystal is itself among the listed phases, one from the Materials Project.", "r²SCAN's large moments can open a gap in a chalcogenide or pnictide of Fe, Co or Ni that is really a metal, as FeSe is, though a real gap may also be over twice as wide.", "r²SCAN can choose the wrong magnetic order, or give one to a crystal that really has none."], "caution": "Some of these results are doubtful; see the notes after them.", "structure": {"cell": {"a": 7.169, "b": 7.126, "c": 10.102}, "sites": [["Fe", "2a", 0, 0, 0], ["Fe", "2b", 0, 0.5, 0.223], ["Cr", "4c", 0.2439, 0, 0.3532], ["Cr", "4d", 0, 0.2482, 0.5981], ["Se", "4d", 0, 0.2596, 0.8467], ["S", "4c", 0.229, 0, 0.5911], ["S", "4c", 0.2748, 0, 0.115], ["S", "4d", 0, 0.2335, 0.3573]], "relaxed_in": "r²SCAN", "before_relaxation": {"source": "a calculated one from the Materials Project", "space_group": "Imm2", "cell": {"a": 7.173, "b": 7.192, "c": 10.112}, "sites": [["Fe", "2a", 0, 0, 0], ["Fe", "2b", 0, 0.5, 0.2298], ["Cr", "4c", 0.2414, 0, 0.3583], ["Cr", "4d", 0, 0.249, 0.6037], ["Se", "4d", 0, 0.2618, 0.8527], ["S", "4c", 0.2299, 0, 0.5974], ["S", "4c", 0.2715, 0, 0.1194], ["S", "4d", 0, 0.236, 0.3648]]}}, "values": {"formation_energy_eV_per_atom": -0.873, "energy_above_hull_meV_per_atom": 2, "cohesive_energy_eV_per_atom": 4.16, "band_gap_eV": 0.36, "gap_is_direct": false, "least_direct_gap_eV": 0.39, "density_g_per_cm3": 4.31, "volume_Å3_per_atom": 18.43, "magnetic_order": "ferrimagnetic", "kind_of_order_is_decided_in_this_method": true, "net_moment_μB_per_formula_unit": 2.0, "dimensions_of_bonding": 3, "is_polar": true, "nearest_neighbours_Å": {"Fe–S": 2.29, "Cr–S": 2.41, "Fe–Se": 2.41}, "neighbours": {"Fe1": "2 S at 2.29 Å and 2 Se at 2.41 Å [FeS₂Se₂ tetrahedron, angles 100 to 119°]", "Fe2": "4 S (2 at 2.33 and 2 at 2.36 Å) [FeS₄ tetrahedron]", "Cr1": "4 S (3 at 2.41 and 1 at 2.42 Å) and 2 Se at 2.51 Å [CrS₄Se₂ octahedron, angles 85 to 95°]", "Cr2": "5 S (2 at 2.41, 2 at 2.42 and 1 at 2.43 Å) and 1 Se at 2.51 Å [CrS₅Se octahedron, angles 84 to 96°]", "Se": "1 Fe at 2.41 Å and 3 Cr at 2.51 Å", "S1, S2 and S3": "1 Fe at 2.29 to 2.36 Å and 3 Cr at 2.41 to 2.43 Å"}, "shortest_distances_of_other_pairs_Å": {"Cr–Cr": 3.5, "Fe–Cr": 3.97}, "lowest_mixture_of_other_formulas": [{"formula": "FeCr2S4", "space_group": "Fd-3m", "share_of_atoms": 0.75, "formation_energy_eV_per_atom": -0.929, "structure_is_from": "the Materials Project"}, {"formula": "Cr2Se3", "space_group": "R-3", "share_of_atoms": 0.179, "formation_energy_eV_per_atom": -0.834, "structure_is_from": "the Materials Project"}, {"formula": "FeSe", "space_group": "P4/nmm", "share_of_atoms": 0.071, "formation_energy_eV_per_atom": -0.411, "structure_is_from": "the Materials Project"}], "energy_above_that_mixture_meV_per_atom": 2}, "notes_on_the_results": {"notes": ["Through its 2 Se and 2 S, Fe1 shares corners with 12 Cr. Through its 4 S, Fe2 shares corners with 12 Cr. Through its 2 Se and 4 S, Cr1 shares edges with 6 Cr, and corners with 6 Fe. Through its 1 Se and 5 S, Cr2 shares edges with 6 Cr, and corners with 6 Fe.", "The formation energy is relative to ferromagnetic bcc Fe, antiferromagnetic bcc Cr, trigonal Se and orthorhombic S₈.", "Learned potentials relaxed some other structures of this formula and put them higher, and DFT didn't calculate them, so one may still be lower. The nearest is in space group Cm, and is estimated to lie about 50 meV per atom higher.", "The band gap is indirect, from a point near k = (0.31, 0.36, 0.5) to a point near k = (0, 0, 0.38). Both edges of the gap belong to the majority spin. The least direct gap within one spin lies at a point near k = (0.31, 0.36, 0.39). Here k is in the reciprocal axes of the conventional cell."]}, "run_times": {"relaxation_and_ground_state": ["The learned potential PET-OMat, first guess at the structure, which DFT may not use (14 atoms): 13 s on 4 vCPUs (AMD EPYC).", "r²SCAN single point, 18 runs (14 atoms): from 20 s (72 k-points, light settings) to 54 s (72 k-points, spin-polarised, light settings) on 4 vCPUs, summing to 12 min.", "r²SCAN single point, 14 runs (spin-polarised): from 7 s to 53 s (both of those: 28 atoms, 36 k-points, light settings) on 16 vCPUs, summing to 5.4 min.", "r²SCAN relaxation, 4 runs (spin-polarised): from 31 s (14 atoms, 144 k-points, 6 steps) to 42 s (14 atoms, 72 k-points, 5 steps) on 16 vCPUs, summing to 2.4 min.", "r²SCAN single point with band energies, 2 runs (14 atoms, 144 k-points, spin-polarised): 23 s (bands at 79 k-points) and 33 s (bands at 100 k-points) on 16 vCPUs (AMD EPYC).", "Together these used 3.1 vCPU-hours."]}}